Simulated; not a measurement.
{"formula": "AgC4N3", "space_group": "Ima2", "property": "band gap under pressure", "method": {"name": "r²SCAN+rVV10, from cells of slightly less and more volume with the shape and atoms relaxed, at 0 K", "program": "dft", "known_error": "In our tests of r²SCAN on nine mostly stiff crystals without moments, the gap's dE/d ln V was on average 1.0 eV from the measured one and its dE/dP 7 meV per GPa, though a soft crystal's error per GPa can be many times that."}, "notes": ["Its molecules, chains or layers are only weakly bound to one another, so the modulus, and any slope per GPa, is rough.", "The remaining notes are on the crystal's structure and ground state.", "The gap in r²SCAN+rVV10 is typically 20 to 30% too narrow, by our tests."], "values": {"gap_slope_with_pressure_meV_per_GPa": -62.9, "gap_slope_with_log_volume_eV": 1.34, "least_direct_gap_slope_with_log_volume_eV": 1.34, "hydrostatic_bulk_modulus_GPa": 21.2}, "structure": {"cell": {"a": 7.872, "b": 9.461, "c": 6.375}, "sites": [["Ag", "4b", 0.25, 0.1395, 0], ["C", "4b", 0.25, 0.5525, 0.0734], ["C", "4b", 0.25, 0.6247, 0.8824], ["C", "8c", 0.0955, 0.6599, 0.789], ["N", "4b", 0.25, 0.0053, 0.7337], ["N", "8c", 0.0355, 0.1892, 0.2169]], "relaxed_in": "r²SCAN+rVV10", "starting_structure": "a calculated one from the Materials Project"}, "ground_state": {"method": "r²SCAN+rVV10", "program": "dft", "energy_above_hull_meV_per_atom": 525, "band_gap_eV": 3.68, "magnetic_order": "none"}, "notes_on_the_results": {"notes": ["With 2% less and more volume (steps of 0.02 in ln V), and the shape and atoms relaxed, the pressure changes by +0.46 and −0.39 GPa, which is a bulk modulus of 21.2 GPa. Each 1% of volume changes a by 0.05%, b by 1.05% and c by −0.10%.", "The r²SCAN+rVV10 gap changes by −27 meV when squeezed and by +27 meV when stretched, so dE/d ln V is 1.34 eV and dE/dP is −62.9 meV per GPa.", "The least direct gap changes by −25 meV when squeezed and by +29 meV when stretched, so its dE/d ln V is 1.34 eV and its dE/dP is −62.9 meV per GPa."]}, "run_times": {"this_property": ["r²SCAN+rVV10 relaxation in a fixed cell, 6 runs (16 atoms, 160 k-points): from 10 s (1 step) to 28 s (7 steps) on 16 vCPUs (AMD EPYC), summing to 2.0 min.", "r²SCAN+rVV10 single point with band energies, 3 runs (16 atoms, 45 k-points): from 7 s (bands at 39 k-points) to 10 s (bands at 49 k-points) on 16 vCPUs (AMD EPYC), summing to 26 s.", "Together these used 39 vCPU-minutes."]}}